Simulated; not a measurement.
{"formula": "Li2Tl3NpSe6", "space_group": "C2/m", "property": "Bader charges", "method": {"name": "r²SCAN+rVV10, with Bader's analysis of the density", "program": "our DFT code", "known_error": "In our tests on over 100 crystals, our DFT code's and VASP's mean charges of an element differed by 0.01 e in the median, and by about 0.3 e at most, in perchlorates, where our DFT code's match a calculation with all the electrons."}, "notes": ["Sites are numbered by element in the order of the structure's list, and are given only where an element's atoms differ by 0.05 e or more.", "A range is over the atoms of one site, which the magnetic order or its distortion makes unlike.", "A Bader charge is not an oxidation state: in a salt it's usually smaller, and in an alloy it also counts how the atoms share the space.", "Our own script averages the atoms' charges, and gives any maximum of the density on a bond between two like atoms of a non-metal or metalloid to those atoms.", "Electrons between the atoms, as in an electride, count as an atom's unless the density has a maximum there.", "The values leave out spin–orbit coupling.", "The remaining notes are on the crystal's structure and ground state.", "A partly filled 5f shell has several states in r²SCAN, and a calculation can end in one that is up to 0.1 eV per atom above the lowest, with another gap and another ranking of the magnetic orders.", "The ground state's moments on neptunium are the spins alone, without the orbital moments that spin–orbit coupling brings. The real moments on neptunium, and their order, may be quite different, or they may vanish.", "r²SCAN puts the filled 5f levels of neptunium too high and the empty ones too low, which can close a gap.", "r²SCAN+rVV10 can give a metal moments that are too large, or that the real one lacks, and can choose the wrong order."], "caution": "The crystal's structure or ground state is in some doubt; see the notes after the results.", "values": {"mean_charges_e": {"Li": 0.9, "Tl": 0.61, "Np": 1.81, "Se": -0.91}, "charges_of_unlike_sites_e": {"Tl1": {"from": 0.58, "to": 0.67}, "Tl2": 0.6}, "mean_basin_volumes_Å3": {"Li": 4.1, "Tl": 26.3, "Np": 19.4, "Se": 32.7}}, "structure": {"cell": {"a": 6.995, "b": 12.148, "c": 7.483, "beta": 107.85}, "sites": [["Li", "4g", 0, 0.1649, 0], ["Tl", "2c", 0, 0, 0.5], ["Tl", "4h", 0, 0.3318, 0.5], ["Np", "2b", 0, 0.5, 0], ["Se", "4i", 0.2505, 0, 0.2218], ["Se", "8j", 0.2343, 0.3395, 0.2121]], "relaxed_in": "r²SCAN+rVV10", "starting_structure": "a calculated one from the Alexandria database"}, "ground_state": {"method": "r²SCAN+rVV10", "program": "our DFT code", "energy_above_hull_meV_per_atom": 108, "magnetic_order": "antiferromagnetic"}, "notes_on_the_results": {"notes": ["The remaining notes are on the crystal's structure and ground state.", "In its magnetic order, a distortion shifts atoms by up to 0.08 Å, which is averaged out in the structure that is given."]}, "run_times": {"this_property": ["Our DFT code, r²SCAN+rVV10 single point with Bader charges (48 atoms, 96 k-points, spin-polarised): 13 min on 32 vCPUs (Intel Xeon)."]}}